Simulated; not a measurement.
{"formula": "CaVP2O7", "space_group": "P-1", "property": "electric field gradients and quadrupole couplings", "method": {"name": "r²SCAN+U (U = 1 eV on V)", "program": "dft", "known_error": "In our tests on 74 crystals, none a known magnet or with a U, 83 quadrupole couplings lay typically 10% from the measured ones, but small ones can be far off, and in four salts with nearly degenerate d orbitals Fe's Mössbauer splittings were mostly 1.6 to 3 times too large."}, "notes": ["The gradients are for atoms at rest. Vzz is the tensor's principal value of largest size. A coupling is the size of eQVzz/h, for the isotope's tabulated quadrupole moment Q (Stone, IAEA, INDC(NDS)-0833, 2021). A site's number counts its element's sites in the structure's order.", "The gradients are those of the magnetic state, whose order, uneven filling of the orbitals or slight distortion can give a site a gradient or an asymmetry that the structure's symmetry forbids. Where it makes a site's atoms differ, the largest is given. An NQR line leaves out the hyperfine field of that order, which would split it.", "The remaining notes are on the crystal's structure and ground state.", "In our tests on oxides, the gap in r²SCAN with a U missed measured ones by 0.5 eV on average, and was about as often too wide as too narrow.", "r²SCAN+U can choose the wrong magnetic order, or give one to a crystal that really has none."], "caution": "The crystal's structure or ground state is in some doubt; see the notes after the results.", "values": {"sites": {"Ca": {"Vzz_1e21_V_per_m2": 3.31, "asymmetry": 0.44, "isotope": "43Ca", "quadrupole_coupling_size_MHz": 3.27, "highest_NQR_line_MHz": 0.686}, "V": {"Vzz_1e21_V_per_m2": -0.96, "asymmetry": 0.43, "Vzz_axis": "at 22° to its shortest bond (to O)", "isotope": "51V", "quadrupole_coupling_size_MHz": 1.21, "highest_NQR_line_MHz": 0.253}, "P1": {"Vzz_1e21_V_per_m2": 4.45, "asymmetry": 0.46}, "P2": {"Vzz_1e21_V_per_m2": 6.88, "asymmetry": 0.26}, "O1": {"Vzz_1e21_V_per_m2": 7.96, "asymmetry": 0.43, "isotope": "17O", "quadrupole_coupling_size_MHz": 4.93, "highest_NQR_line_MHz": 1.43}, "O2": {"Vzz_1e21_V_per_m2": 8.43, "asymmetry": 0.39, "isotope": "17O", "quadrupole_coupling_size_MHz": 5.22, "highest_NQR_line_MHz": 1.52}, "O3": {"Vzz_1e21_V_per_m2": 8.77, "asymmetry": 0.42, "isotope": "17O", "quadrupole_coupling_size_MHz": 5.43, "highest_NQR_line_MHz": 1.58}, "O4": {"Vzz_1e21_V_per_m2": 8.78, "asymmetry": 0.34, "isotope": "17O", "quadrupole_coupling_size_MHz": 5.43, "highest_NQR_line_MHz": 1.59}, "O5": {"Vzz_1e21_V_per_m2": 8.11, "asymmetry": 0.23, "isotope": "17O", "quadrupole_coupling_size_MHz": 5.02, "highest_NQR_line_MHz": 1.49}, "O6": {"Vzz_1e21_V_per_m2": 8.73, "asymmetry": 0.62, "isotope": "17O", "quadrupole_coupling_size_MHz": 5.4, "highest_NQR_line_MHz": 1.52}, "O7": {"Vzz_1e21_V_per_m2": 13.1, "asymmetry": 0.38, "isotope": "17O", "quadrupole_coupling_size_MHz": 8.08, "highest_NQR_line_MHz": 2.36}}}, "structure": {"cell": {"a": 6.606, "b": 6.59, "c": 6.493, "alpha": 82.97, "beta": 87.29, "gamma": 66.02}, "sites": [["Ca", "2i", 0.1896, 0.2636, 0.3715], ["V", "2i", 0.2224, 0.8988, 0.8509], ["P", "2i", 0.2585, 0.7646, 0.3572], ["P", "2i", 0.3215, 0.3631, 0.8725], ["O", "2i", 0.1388, 0.9457, 0.178], ["O", "2i", 0.1403, 0.6182, 0.4351], ["O", "2i", 0.1468, 0.6003, 0.8733], ["O", "2i", 0.2571, 0.2079, 0.7636], ["O", "2i", 0.3051, 0.8839, 0.5248], ["O", "2i", 0.4239, 0.2578, 0.086], ["O", "2i", 0.4844, 0.6002, 0.2684]], "relaxed_in": "r²SCAN+U (U = 1 eV on V)", "starting_structure": "a calculated one from the Materials Project"}, "ground_state": {"method": "r²SCAN+U", "program": "dft", "energy_above_hull_meV_per_atom": 0, "magnetic_order": "antiferromagnetic"}, "notes_on_the_results": {"notes": ["By Löwdin's projections, V's d orbitals hold 3.50 electrons, and dxy + dx²−y² − (dxz + dyz)/2 − dz² is +0.04, with z along the axis of Vzz. These counts move charge from anions to cations, so they compare only between sites with like neighbours, and to about 0.03 electron. A positive imbalance makes Vzz more positive, but uneven p orbitals, which aren't counted, often outweigh it.", "The remaining notes are on the crystal's structure and ground state.", "The crystal's relaxation moved far from the starting structure."]}, "run_times": {"this_property": ["r²SCAN+U single point with electric field gradients (44 atoms, 90 k-points, spin-polarised): 58 s on 16 vCPUs (AMD EPYC).", "r²SCAN+U single point (44 atoms, 90 k-points, spin-polarised): 76 s on 16 vCPUs (AMD EPYC).", "Together these used 36 vCPU-minutes."]}}